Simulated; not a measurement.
{"formula": "BN", "space_group": "F-43m", "property": "the optical frequencies, with the atoms that move in each", "method": {"name": "lattice dynamics at Γ, starting from the crystal as relaxed in LDA", "program": "our DFT code", "run_in": "LDA", "as_run": ["Our DFT code calculated the vibrations at Γ by perturbation theory in LDA, for the relaxed crystal."], "in_general": "The harmonic frequencies at the zone centre of the primitive cell are calculated in the ground state's own method and magnetic order, for a metal or an insulator. They leave out the longitudinal shift, anharmonicity and the rest of the zone, so they can't show that a crystal is stable. Against 15 or more crystals' measurements, r²SCAN's and HSE06's highest frequency was typically 2 or 3% off, more if soft. Our DFT code gives the force constants, or VASP the forces on displaced atoms, from which our own scripts take them. The scripts impose the crystal's symmetry and the acoustic sum rule, and find the modes."}, "notes": ["Our DFT code calculated the vibrations at Γ by perturbation theory in LDA, for the relaxed crystal."], "structure": {"cell": {"a": 3.581}, "sites": [["B", "4a", 0, 0, 0], ["N", "4c", 0.25, 0.25, 0.25]], "relaxed_in": "LDA", "starting_structure": "a measured one from the Crystallography Open Database"}, "values": {"lowest_optical_vibration_at_Γ_in_cm⁻¹": 1068, "highest_vibration_at_Γ_without_the_longitudinal_shift_in_cm⁻¹": 1068}, "notes_on_the_results": {"notes": ["Optical vibrations at Γ in cm⁻¹: 1068 (×3). Its kinetic energy is 56% B and 44% N. In a polar crystal these are the transverse frequencies.", "Each element's frequency in cm⁻¹, if one of its atoms moved in every primitive cell, all in step, with the other atoms held, as a root mean square over sites and directions: B 803 and N 705. That leaves out the forces between an atom and its own copies, the nearest 2.5 Å away, so an atom that moved alone could be far faster. The root mean square of all the frequencies at Γ, with the three acoustic ones as zero, is 755 cm⁻¹."]}, "run_times": {"this_calculation": ["Our DFT code, LDA DFPT Γ-point phonons with their ground state (2 atoms, 9×9×9 k-mesh): 3 s on 4 vCPUs (Intel Xeon)."]}}